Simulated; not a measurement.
{"material": "amorphous Al₈₅Si₁₅ oxynitride with 50% N", "nominal_atomic_percent": {"Al": 37.61, "N": 27.88, "O": 27.88, "Si": 6.64}, "how_its_cells_were_made": "The learned potential PET-MAD-S 1.6 cooled 6 melts of about 103 atoms (starting temperature 3500 to 3700 K) at 76 to 81 K/ps, with its pressure corrected to DFT's, to 45% of their starting temperature, and then to 300 K in a few ps. VASP, in r²SCAN+rVV10 without spin, then relaxed each glass's atoms and volume at 0 K. Springs kept the hot anions from pairing. So fast a quench leaves more disorder than a real glass has, and the composition may really crystallise or unmix.", "cells": 6, "density": {"method": "The volume that VASP's r²SCAN+rVV10 gave after the learned potential's quench.", "known_error": "It was 4% from the measured density (root mean square) in 45 oxide glasses and dense films.", "g_per_cm3": 3.1}, "thermal_conductivity": {"method": "Calculated by the harmonic theory of Allen and Feldman, in r²SCAN+rVV10 without spin, by our plane-wave PAW DFT code. That relaxed each cell's atoms again at its volume, to 0.003 eV/Å, and found its force constants by perturbation theory, at 500 eV and Γ. They were interpolated to 4×4×4 wavevectors, with the long-ranged forces of the Born charges. A mode's diffusivity sums its couplings to the others by the heat flux, and we gave that sum's delta function a Gaussian's standard deviation of 1.6 to 1.7 meV, which is four spacings of the lower half of the modes. The modes have Bose–Einstein statistics, and the structure is frozen at every temperature. Anharmonicity, the long free paths of sound waves, any electrons' heat and a film's interfaces are left out.", "known_error": "It usually reads low, and it failed its check on films. For about 55 bulk oxide glasses at room temperature, it gave a median 0.8 of the measured value, and 0.65 to 1.1 for eight in ten. About a quarter of those were measured as diffusivities, which we multiplied by our own heat capacities. For 19 oxide and nitride films the median was 0.8 too, but that range was 0.5 to 1.6, and it predicted the changes between one laboratory's films no better than assuming none. In–Zn and In–Ga–Zn oxides read 0.45 to 0.75, and no oxide of Hf or Zr could be checked. Other temperatures are nearly unchecked, and the cold values can be much lower still, as Si₃N₄'s was at 100 K.", "numerical_tests": "In tests on three to fourteen oxide cells each, other k-points, a higher cutoff or HSE06 moved the value at 300 K by under 2%. Twice the atoms moved Al₂O₃'s by 2%, and SiO₂'s by −1 ± 8%. VASP's force constants, with our own sum, agreed within 3% in two cells.", "cautions": ["Some of these results are doubtful; see the notes after them."], "at_300_k_w_per_m_k": 1.5, "its_standard_error_over_the_cells": 0.01, "by_cell_at_300_k_w_per_m_k": {"1": 1.54, "2": 1.47, "3": 1.52, "4": 1.51, "5": 1.46, "6": 1.49}, "thermal_diffusivity_at_300_k_mm2_per_s": 0.635, "by_temperature_w_per_m_k": {"100 K": 0.555, "150 K": 0.898, "200 K": 1.16, "250 K": 1.35, "300 K": 1.5, "400 K": 1.68, "500 K": 1.79, "600 K": 1.85}, "notes_on_the_results": {"cautions": ["In cell 1, the Bragg reflections are near or over our limit for a glass, so there may be some crystalline order.", "In cells 1, 2, 3, 4 and 6, halving or doubling the Gaussian changes the value at 100 K by 11 to 16%."]}}, "minimum_thermal_conductivity": {"method": "Cahill and Pohl's formula, for comparison, with the speeds of sound from Voigt's averages of VASP's r²SCAN+rVV10 elastic constants. For those a learned potential proposed how the ions follow a strain.", "known_error": "For about 75 oxides and nitrides, the value at 300 K was a median 1.0 times the measured one, and 0.7 to 1.6 for eight in ten. Such cells' Young's moduli average about a fifth under the measured ones, so the speeds are probably a tenth low.", "longitudinal_and_transverse_speeds_km_per_s": [8.49, 4.91], "at_300_k_w_per_m_k": 1.5, "at_high_temperature_w_per_m_k": 2.1}, "thermodynamics": {"method": "Our harmonic sums over the same r²SCAN+rVV10 modes of our DFT code, at constant volume.", "known_error": "They weren't checked against measurements. They leave out anharmonicity, expansion, the glass transition and the configurational entropy.", "heat_capacity_j_per_g_k": {"100 K": 0.199, "150 K": 0.368, "200 K": 0.523, "250 K": 0.654, "300 K": 0.76, "400 K": 0.908, "500 K": 1.0, "600 K": 1.06}, "vibrational_entropy_at_300_k_j_per_k_and_mole_of_atoms": 12.2, "zero_point_energy_mev_per_atom": 95.6}, "vibrations": {"method": "Our sums over the same harmonic r²SCAN+rVV10 modes and Allen–Feldman diffusivities of our DFT code, with the cells pooled. A participation ratio is 1 where all atoms share a mode's energy equally.", "known_error": "They weren't checked against measurements. In four cells of various glasses, VASP's wavenumbers agreed within about 5 cm⁻¹ (root mean square). So small a cell describes the lowest band poorly, and overstates a localised mode's participation ratio.", "columns": ["per cent of the modes", "their mean diffusivity in mm²/s", "per cent of the conductivity at 300 K", "their mean participation ratio at Γ", "per cent of the infrared intensity at Γ, by the Born charges of every cell"], "by_wavenumber_per_cm": {"0 to 100": [1.6, 1.871, 7.5, 0.22, 0.3], "100 to 200": [8.8, 0.912, 19.5, 0.47, 1.5], "200 to 300": [14.1, 0.762, 24.1, 0.48, 3.3], "300 to 400": [14.4, 0.701, 20.4, 0.47, 5.9], "400 to 500": [11.6, 0.589, 11.9, 0.47, 8.0], "500 to 600": [12.2, 0.436, 7.8, 0.42, 13.2], "600 to 700": [11.6, 0.294, 4.1, 0.35, 21.7], "700 to 800": [10.1, 0.248, 2.4, 0.26, 22.9], "800 to 900": [7.9, 0.245, 1.5, 0.22, 12.5], "900 to 1000": [5.2, 0.222, 0.7, 0.12, 5.9], "1000 to 1100": [2.3, 0.149, 0.1, 0.05, 3.9], "1100 to 1200": [0.4, 0.042, 0.0, 0.02, 0.8]}}, "dielectric_response": {"method": "Perturbation theory in r²SCAN+rVV10 by our DFT code, on a shifted 2×2×2 mesh, with the ions' part from the harmonic modes at Γ. One soft mode can dominate that part in a cell, so these are medians over every cell.", "known_error": "These weren't themselves checked against measurements. In 356 oxide cells both constants were a median 2% above those of a method in VASP, whose static constant erred by about 25% against measured oxides. That one was 1.6 to 1.8 times too high for five of nine films with much La or Zr, and only 0.4 to 0.6 of the four highest measured constants, those of Nb₂O₅, SrTa₂O₆, LaLuO₃ and a bismuth borate.", "electronic_dielectric_constant": 3.54, "static_dielectric_constant": 9.52, "mean_born_charges_e": {"Al": 2.71, "N": -2.34, "O": -2.04, "Si": 3.06}}, "run_times": ["r²SCAN+rVV10 relaxation, perturbation theory with a field and Allen–Feldman sums in our DFT code, 6 runs (97 to 104 atoms): 291 to 416 s each on 16 vCPUs (AMD EPYC)."]}